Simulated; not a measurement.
{"formula": "HgZnO2", "space_group": "I-42d", "property": "plasma frequency and Fermi velocity", "method": {"name": "r²SCAN", "program": "The DFT code and BoltzTraP2 26.3.1", "known_error": "In our tests on 28 metals, its plasma frequencies missed the measured ones by 13% in the median and were mostly too high, most of all in the magnets Fe and FeSn, at 1.7 and 2.6 times the measured."}, "caution": "Some of these results are doubtful; see the notes after them.", "structure": {"cell": {"a": 4.999, "c": 9.194}, "sites": [["Hg", "4a", 0, 0, 0], ["Zn", "4b", 0, 0, 0.5], ["O", "8d", 0.3032, 0.25, 0.125]], "relaxed_in": "r²SCAN", "starting_structure": "a calculated one from the Alexandria database"}, "values": {"plasma_frequency_eV": null, "rms_fermi_velocity_1e5_m_per_s": null, "resistivity_times_mean_free_path_1e-16_ohm_m2": null}, "ground_state": {"method": "r²SCAN", "program": "dft", "energy_above_hull_meV_per_atom": 97, "magnetic_order": "none"}, "notes_on_the_results": {"notes": ["BoltzTraP2 interpolated the bands from 3434 irreducible k-points. The sums over the Fermi surface are at 300 K, without spin–orbit coupling. The plasma frequency is Drude's, unscreened. All electrons are taken to have one mean free path λ, which isn't calculated. Correlations that make electrons heavier are left out. The figures below failed a check, so they are only a guide, and aren't given as values.", "The plasma frequency is 0.26 eV in the ab plane and 0.31 along c, with a root mean square of 0.28. The root-mean-square velocity is 1.87 × 10⁵ m/s. On their own k-mesh, these sums have 0.012 states per eV and atom at the Fermi level.", "The resistivity times λ is 1500 × 10⁻¹⁶ Ω m² in the ab plane and 1100 along c, with a harmonic mean of 1300. A product of over 999 isn't given as a value, since it is only rough, and the k-mesh's noise can make it far too low.", "With under 0.02 states per eV and atom at the Fermi level the sums are unsure, since the k-meshes may miss or misjudge such small pockets of carriers. The valence and conduction bands overlap by next to nothing, if at all, so the number of carriers depends strongly on the temperature.", "The remaining notes are on the crystal's structure and ground state.", "Another structure of this formula, one built by analogy with a form of HgCdO₂, in space group R-3m, lies 39 meV per atom below the crystal.", "The ground state's bands, in r²SCAN, touch or overlap only slightly, and that functional can close a real gap."]}, "run_times": {"this_property": ["r²SCAN single point with band energies, 2 runs (8 atoms, 432 k-points): 15 s (bands at 84 k-points) and 23 s (bands at 180 k-points) on 4 vCPUs (AMD EPYC).", "r²SCAN single point with band energies, 8 runs (8 atoms, 432 k-points): from 12 s (bands at 320 k-points) to 42 s (bands at 1,717 k-points) on 16 vCPUs (AMD EPYC), summing to 2.9 min.", "BoltzTraP2, band interpolation and Boltzmann transport, 4 runs (8 atoms, 3 bands): from 3 s (84 irreducible k-points) to 14 s (1,221 irreducible k-points) on 4 vCPUs (AMD EPYC), summing to 25 s.", "BoltzTraP2, band interpolation and Boltzmann transport (8 atoms, 3 bands, 3,434 irreducible k-points): 59 s on 32 vCPUs (AMD EPYC).", "Together these used 83 vCPU-minutes."]}}